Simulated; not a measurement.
{"formula": "MgO", "space_group": "P6_3mc", "property": "phonon spectrum", "method": {"name": "harmonic phonons by finite displacements in r²SCAN", "program": "The DFT code for the forces and phonopy 4.13 for the interpolation, with our own scripts for the force constants and sums", "known_error": "In our tests of r²SCAN on insulators without moments, the highest optical frequency at Γ, without any longitudinal shift, was typically 1.3% from the measured one (91 crystals) and the entropy at 298 K 1.2% (62), with nine in ten within about 6 and 4%, but one soft polar mode was 30% too low."}, "notes": ["The force constants are from frozen waves at 12 distinct wavevectors, on a superlattice that is at least 13 Å across.", "The LO–TO splitting is from Born charges and ε∞ found by perturbation theory with r²SCAN.", "The optical frequencies at Γ are without the shift of the longitudinal modes.", "The sums over the modes are given whether or not the crystal survives to each temperature, and leave out anharmonicity and thermal expansion.", "An instability between the calculated wavevectors could be missed, as could a weak one to a uniform strain.", "The Debye temperature is that of a Debye spectrum with the same mean frequency, and can lie far from the usual one, which rests on the sound waves.", "The dispersion's lines are in the reciprocal axes of the conventional cell, and run from Γ up to the wave that doubles the primitive cell. A point with * is interpolated, which is least sure for the lowest branches, and can make a real mode imaginary. At ζ = 0 the longitudinal modes have their shift for that direction.", "The remaining notes are on the crystal's structure and ground state.", "The gap in r²SCAN is typically 20 to 30% too narrow, by our tests."], "structure": {"cell": {"a": 3.289, "c": 5.031}, "sites": [["Mg", "2b", "1/3", "2/3", 0], ["O", "2b", "1/3", "2/3", 0.3951]], "relaxed_in": "r²SCAN", "starting_structure": "a calculated one from the Open Quantum Materials Database"}, "values": {"has_imaginary_modes": false, "highest_frequency_cm-1": 732, "optical_frequencies_at_gamma_cm-1": [197, 197, 446, 449, 529, 529, 533, 533, 539], "highest_longitudinal_frequency_at_gamma_cm-1": 732, "frequencies_at_zone_boundary_cm-1": {"A": [141, 141, 141, 141, 261, 261, 531, 531, 531, 531, 643, 643], "M": [153, 243, 284, 341, 387, 425, 479, 506, 524, 536, 558, 578], "L": [178, 178, 232, 232, 472, 472, 512, 512, 530, 530, 556, 556]}, "dispersion_cm-1": {"(ζ, 0, 0)": {"ζ = 0": [0, 0, 0, 197, 197, 446, 449, 529, 529, 533, 539, 732], "ζ = 1/8*": [59, 72, 123, 212, 243, 437, 450, 528, 528, 534, 541, 721], "ζ = 1/4": [109, 142, 238, 245, 331, 415, 456, 510, 527, 534, 547, 688], "ζ = 3/8*": [142, 207, 274, 333, 364, 425, 468, 494, 525, 535, 541, 636], "ζ = 1/2": [153, 243, 284, 341, 387, 425, 479, 506, 524, 536, 558, 578]}, "(ζ, ζ, 0)": {"ζ = 0": [0, 0, 0, 197, 197, 446, 449, 529, 529, 533, 539, 732], "ζ = 1/6*": [154, 163, 252, 280, 340, 407, 459, 502, 534, 535, 545, 671], "ζ = 1/4": [230, 235, 327, 340, 356, 412, 473, 485, 526, 540, 544, 602], "ζ = 1/3*": [273, 292, 292, 376, 376, 399, 486, 486, 532, 532, 542, 561], "ζ = 1/2": [153, 243, 284, 341, 387, 425, 479, 506, 524, 536, 558, 578]}, "(0, 0, ζ)": {"ζ = 0": [0, 0, 0, 197, 197, 446, 529, 529, 533, 533, 539, 688], "ζ = 1/8*": [39, 39, 67, 194, 194, 424, 529, 529, 533, 533, 557, 685], "ζ = 1/4": [77, 77, 133, 183, 183, 377, 530, 530, 532, 532, 588, 677], "ζ = 3/8*": [112, 112, 165, 165, 198, 321, 530, 530, 532, 532, 618, 663], "ζ = 1/2": [141, 141, 141, 141, 261, 261, 531, 531, 531, 531, 643, 643]}}, "density_of_states": {"bin_width_cm-1": 40, "percent_of_modes": [0, 1, 2, 5, 7, 7, 7, 5, 5, 4, 5, 7, 11, 24, 5, 3, 2, 1, 0]}, "mean_frequency_cm-1": 407, "mean_frequency_by_element_cm-1": {"Mg": 362, "O": 452}, "debye_temperature_of_the_mean_frequency_K": 781, "widest_gap_cm-1": 0, "zero_point_energy_meV_per_atom": 75.7, "vibrational_free_energy_meV_per_atom": {"50 K": 76, "100 K": 75, "200 K": 70, "298 K": 58, "600 K": -12, "1000 K": -160}, "vibrational_entropy_J_per_K_mol_atoms": {"50 K": 0.4, "100 K": 2.3, "200 K": 8.3, "298 K": 14.6, "600 K": 29.1, "1000 K": 41.2}, "isochoric_heat_capacity_J_per_K_mol_atoms": {"50 K": 1.2, "100 K": 5.0, "200 K": 13.1, "298 K": 18.0, "600 K": 22.8, "1000 K": 24.1}, "isochoric_specific_heat_at_298_K_J_per_g_K": 0.891, "mean_on_site_force_constant_N_per_m": {"Mg": 220, "O": 214}, "rms_displacement_along_one_axis_at_298_K_Å": {"Mg": 0.075, "O": 0.077}, "rms_displacement_along_one_axis_at_0_K_Å": {"Mg": 0.049, "O": 0.054}, "rms_displacement_by_axis_at_298_K_Å": {"Mg": {"c": 0.081, "perpendicular to c": 0.073}, "O": {"c": 0.082, "perpendicular to c": 0.074}}}, "measured": ["Measured on MgO (Fm-3m): Debye temperature 946 K (limit as T approaches 0 K).", "Measured on MgO (Fm-3m): Debye temperature 950 K (calorimetric, from low-temperature heat capacity).", "Measured on MgO (periclase, Fm-3m): Debye temperature 946 K (single crystal).", "Measured on MgO (phase not stated): heat capacity 37.4 J/(mol K) (273 to 373 K, mean over 32-212 F).", "Measured on MgO (Fm-3m): heat capacity 37.15 J/(mol K) (single crystal, 298 K, macrocrystal).", "Measured on MgO (cubic, Fm-3m): heat capacity 37 J/(mol K) (311 K).", "Measured on MgO (rocksalt, Fm-3m): highest zone-centre phonon 396 cm⁻¹ (single crystal, 300 K, infrared spectroscopic ellipsometry).", "Measured on MgO (Fm-3m): standard entropy 27.91 J/(mol K), or 13.96 J/(K·mol of atoms) (microcrystalline).", "Measured on MgO (Fm-3m): standard entropy 6.4 cal/(mol K) (298 K, low-temperature heat capacity).", "Measured on MgO (Fm-3m): standard entropy 6.4 cal/(mol K), or 13.4 J/(K·mol of atoms) (298 K, low-temperature heat capacity).", "Measured on MgO (cubic, Fm-3m): zone-centre LO phonon 718 cm⁻¹ (298 K).", "Measured on MgO (rocksalt, Fm-3m): zone-centre LO phonon 707 cm⁻¹.", "Measured on MgO (NaCl type, Fm-3m): zone-centre LO phonon 730 cm⁻¹ (infrared reflectivity oscillator fit)."], "ground_state": {"method": "r²SCAN", "program": "dft", "energy_above_hull_meV_per_atom": 114, "magnetic_order": "none"}, "notes_on_the_results": {"notes": ["The zone's boundary is listed only where a wave doubles the cell. The softest mode there has 62% of its kinetic energy on Mg and 38% on O, and moves the atoms mostly perpendicular to c.", "The spectrum has no gap wider than 6 cm⁻¹.", "The remaining notes are on the crystal's structure and ground state.", "The crystal lies 114 meV per atom above another structure of this formula, a measured one (COD 9006768) in space group Fm-3m."]}, "run_times": {"this_property": ["r²SCAN single point, 49 runs: from 9 s (4 atoms, 384 k-points) to 39 s (16 atoms, 96 k-points) on 4 vCPUs, summing to 20 min.", "r²SCAN DFPT permittivity and Born charges with their ground state (4 atoms, 245 k-points, further k-points of its own for the field's response): 6 s on 4 vCPUs (AMD EPYC).", "phonopy, phonon spectrum and thermal properties from given force constants (4 atoms): 2 s on 4 vCPUs (AMD EPYC).", "phonopy, phonon density of states from given force constants (4 atoms): 1 s on 4 vCPUs (AMD EPYC).", "phonopy, phonon dispersion from given force constants (4 atoms): 1 s on 4 vCPUs (AMD EPYC).", "Together these used 80 vCPU-minutes."]}}